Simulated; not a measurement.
{"material": "Bi₂Te₃ on GeH", "family": "stacked monolayers of unlike semiconductors", "design": {"first": "GeH", "second": "Bi2Te3"}, "what": "The band offsets of one monolayer on another. The barrier for an electron is the second sheet's conduction edge less the first's, and for a hole the first's valence edge less the second's. Where a sheet's two faces are of different elements, the one named last faces the other sheet. A polar sheet's free structure may be given either way up. No sheet's stability was tested. Structures are Cartesian, in Å.", "method": "The programs are VASP 6.6.1 (our patched build r9) and our DFT code, both without spin polarisation. Each free sheet is relaxed in r²SCAN+rVV10 in VASP, within its structure type, after a rough relaxation in PBEsol. Its band edges against the vacuum are from HSE06 in VASP, plus a shift by spin–orbit coupling. Its r²SCAN edges, which are given for comparison, are also VASP's, without the coupling. For GeH, the spin–orbit shift is from r²SCAN in VASP. For Bi₂Te₃, the spin–orbit shift is the difference between HSE06's bands with and without the coupling, in our DFT code. That sheet's bands are then interpolated onto a finer k-mesh, with the help of r²SCAN's bands with the coupling, also from our DFT code. A slightly strained common cell gives the spacing, the binding and the dipole that joining makes, which is added to the offsets. The stack is relaxed in r²SCAN+rVV10 in VASP, with no dipole correction, and then in our DFT code, with a dipole correction, to forces of 0.03 eV/Å. Its binding and dipole are from single points in r²SCAN+rVV10 in our DFT code, with a dipole correction and without spin–orbit coupling. The common cell stands for a twisted or incommensurate stack, on which the spacing and binding depend. The sheets' mixing of states and screening of each other are left out, as are excitons, and an alloy is one ordered cell. The check against measurements used only VASP, with spin–orbit shifts from r²SCAN, so the steps in our DFT code are untested against measurement.", "check_against_measurements": {"summary": "No barrier for electrons was scored against a measurement in this family. Five between dichalcogenides of Mo, W or Pt were missed by 0.07 eV on average (Baranowski 2017, Li 2021, Catanzaro 2023, Zhao 2024, Zhang 2025). The one that was found for another sheet, from MoS₂ into BN, is converted from two measurements for holes that disagree (Xing 2020, Huberich 2026), and the calculation is 1.3 eV under their mean. The barrier for holes failed its check, mostly through doubtful measurements that it missed by up to 2.8 eV, as from WSe₂ into SnS₂ (Zribi 2019). It was 0.4 to 0.5 eV too small into BN from three dichalcogenides (Ulstrup 2019, Sushko 2020, Magorrian 2022), and 0.4 too large from MoSe₂ into PbI₂ (Xiao 2020). From WS₂ into GaS it is 0.97 eV, against 0.58 for stoichiometric GaS and 0.92 for a sulphur-poor film (Lu 2021). The least change below is a guess from those misses. No binding energy was checked.", "properties": {"barrier for electrons": {"bar": "unchecked", "least_change_taken_as_resolved": "0.6 eV"}}, "failed": {"barrier for holes": "an error in a change of 1.12 eV, against a bar of 0.35 and 1.07 for predicting no change, mostly through three doubtful measurements among nine"}}, "caution": "Some of these results are doubtful; see the notes after them.", "first": {"name": "GeH", "formula": "GeH", "structure_type": "a honeycomb capped on both sides", "edges_against_the_facing_vacuum_eV": {"r2SCAN": {"valence": -5.007, "conduction": -3.434}, "HSE06": {"valence": -5.224, "conduction": -3.176}, "HSE06_with_spin_orbit_shift": {"valence": -5.13, "conduction": -3.178}}, "edges_in_this_cell's_zone": ["Γ", "Γ"], "gap_eV": 1.952, "least_direct_gap_eV": 1.952, "vacuum_rise_from_far_to_facing_side_eV": -0.0, "before_relaxing": {"symbols": ["H", "Ge", "Ge", "H"], "cell": [[4.008, 0.0, 0.0], [-2.004, 3.47103, 0.0], [0.0, 0.0, 17.656641]], "positions": [[0.0, 0.0, 7.0], [0.0, 0.0, 8.51], [-0.0, 2.31402, 9.146641], [-0.0, 2.31402, 10.656641]]}, "relaxed": {"symbols": ["H", "Ge", "Ge", "H"], "cell": [[3.999243, 0.0, 0.0], [-1.999622, 3.463446, 0.0], [0.0, 0.0, 17.814581]], "positions": [[0.0, 0.0, 7.0], [0.0, 0.0, 8.537005], [0.0, 2.308964, 9.277576], [0.0, 2.308964, 10.814581]]}}, "second": {"name": "Bi2Te3", "formula": "Bi2Te3", "structure_type": "five planes, like Bi₂Te₃", "edges_against_the_facing_vacuum_eV": {"r2SCAN": {"valence": -5.629, "conduction": -4.309}, "HSE06": {"valence": -5.79, "conduction": -4.307}, "HSE06_with_spin_orbit_shift": {"valence": -5.586, "conduction": -5.146}}, "edges_in_this_cell's_zone": ["0.28 Å⁻¹ from Γ", "Γ"], "gap_eV": 0.439, "least_direct_gap_eV": 0.609, "vacuum_rise_from_far_to_facing_side_eV": -0.0, "before_relaxing": {"symbols": ["Te", "Bi", "Te", "Bi", "Te"], "cell": [[4.5, 0.0, 0.0], [-2.25, 3.897114, 0.0], [0.0, 0.0, 20.0]], "positions": [[0.0, 0.0, 7.0], [0.0, 2.598076, 8.5], [2.25, 1.299038, 10.0], [0.0, 0.0, 11.5], [0.0, 2.598076, 13.0]]}, "relaxed": {"symbols": ["Te", "Bi", "Te", "Bi", "Te"], "cell": [[4.37051, 0.0, 0.0], [-2.185255, 3.784972, 0.0], [0.0, 0.0, 21.554565]], "positions": [[0.0, 0.0, 7.0], [-0.0, 2.523315, 8.7212], [2.185255, 1.261657, 10.777283], [-0.0, 0.0, 12.833365], [0.0, 2.523315, 14.554565]]}}, "alignment": "type II or III, which this method doesn't settle. In the free sheets the conduction edge of Bi₂Te₃ is 0.02 eV below the valence edge of GeH, and with the dipole it is 0.02 eV above", "barriers_from_first_into_second_eV": {"electron": -1.927, "hole": 0.415}, "stack": {"principal_strains": [[-0.0179, -0.0179], [0.019, 0.019]], "spacing_A": 2.612, "rigid_binding_meV_per_A2": 9.31, "rise_of_second_sheet_by_the_dipole_eV": 0.042, "before_relaxing": {"symbols": ["H", "Ge", "Ge", "H", "H", "Ge", "Ge", "H", "H", "Ge", "Ge", "H", "H", "Ge", "Ge", "H", "H", "Ge", "Ge", "H", "H", "Ge", "Ge", "H", "H", "Ge", "Ge", "H", "H", "Ge", "Ge", "H", "H", "Ge", "Ge", "H", "Te", "Bi", "Te", "Bi", "Te", "Te", "Bi", "Te", "Bi", "Te", "Te", "Bi", "Te", "Bi", "Te", "Te", "Bi", "Te", "Bi", "Te", "Te", "Bi", "Te", "Bi", "Te", "Te", "Bi", "Te", "Bi", "Te", "Te", "Bi", "Te", "Bi", "Te"], "cell": [[11.782507, 0.0, 0.0], [-5.891255, 10.203951, 0.0], [0.0, 0.0, 28.240146]], "positions": [[0.0, 0.0, 7.0], [0.0, 0.0, 8.537005], [0.0, 2.267545, 9.277576], [0.0, 2.267545, 10.814581], [-1.963752, 3.401317, 7.0], [-1.963752, 3.401317, 8.537005], [-1.963752, 5.668862, 9.277576], [-1.963752, 5.668862, 10.814581], [-3.927503, 6.802634, 7.0], [-3.927503, 6.802634, 8.537005], [-3.927503, 9.070179, 9.277576], [-3.927503, 9.070179, 10.814581], [3.927502, 0.0, 7.0], [3.927502, 0.0, 8.537005], [3.927503, 2.267545, 9.277576], [3.927503, 2.267545, 10.814581], [1.963751, 3.401317, 7.0], [1.963751, 3.401317, 8.537005], [1.963751, 5.668862, 9.277576], [1.963751, 5.668862, 10.814581], [-1e-06, 6.802634, 7.0], [-1e-06, 6.802634, 8.537005], [-1e-06, 9.070179, 9.277576], [-1e-06, 9.070179, 10.814581], [7.855005, 0.0, 7.0], [7.855005, 0.0, 8.537005], [7.855005, 2.267545, 9.277576], [7.855005, 2.267545, 10.814581], [5.891253, 3.401317, 7.0], [5.891253, 3.401317, 8.537005], [5.891253, 5.668862, 9.277576], [5.891253, 5.668862, 10.814581], [3.927502, 6.802634, 7.0], [3.927502, 6.802634, 8.537005], [3.927502, 9.070179, 9.277576], [3.927502, 9.070179, 10.814581], [7.884469, 1.627707, 21.240146], [5.359646, 1.141805, 19.518946], [6.201254, 3.571317, 17.462863], [7.884469, 1.627707, 15.406781], [5.359646, 1.141805, 13.685581], [7.042861, 6.000829, 21.240146], [4.518037, 5.514927, 19.518946], [5.359645, 7.944439, 17.462863], [7.042861, 6.000829, 15.406781], [4.518037, 5.514927, 13.685581], [3.67643, 3.085415, 21.240146], [1.151607, 2.599512, 19.518946], [1.993215, 5.029025, 17.462863], [3.67643, 3.085415, 15.406781], [1.151607, 2.599512, 13.685581], [0.31, 0.17, 21.240146], [3.676429, 9.888049, 19.518946], [10.409292, 2.11361, 17.462863], [0.31, 0.17, 15.406781], [3.676429, 9.888049, 13.685581], [2.834822, 7.458537, 21.240146], [0.309999, 6.972634, 19.518946], [1.151607, 9.402147, 17.462863], [2.834822, 7.458537, 15.406781], [0.309999, 6.972634, 13.685581], [-0.531608, 4.543122, 21.240146], [8.726076, 4.05722, 19.518946], [-2.214823, 6.486732, 17.462863], [-0.531608, 4.543122, 15.406781], [8.726076, 4.05722, 13.685581], [-1.373216, 8.916244, 21.240146], [-3.89804, 8.430342, 19.518946], [2.834823, 0.655903, 17.462863], [-1.373216, 8.916244, 15.406781], [-3.89804, 8.430342, 13.685581]]}, "relaxed": {"symbols": ["H", "Ge", "Ge", "H", "H", "Ge", "Ge", "H", "H", "Ge", "Ge", "H", "H", "Ge", "Ge", "H", "H", "Ge", "Ge", "H", "H", "Ge", "Ge", "H", "H", "Ge", "Ge", "H", "H", "Ge", "Ge", "H", "H", "Ge", "Ge", "H", "Te", "Bi", "Te", "Bi", "Te", "Te", "Bi", "Te", "Bi", "Te", "Te", "Bi", "Te", "Bi", "Te", "Te", "Bi", "Te", "Bi", "Te", "Te", "Bi", "Te", "Bi", "Te", "Te", "Bi", "Te", "Bi", "Te", "Te", "Bi", "Te", "Bi", "Te"], "cell": [[11.782507, 0.0, 0.0], [-5.891255, 10.203951, 0.0], [0.0, 0.0, 28.187461]], "positions": [[-0.089298, 0.032856, 6.758844], [0.004032, -0.051334, 8.283443], [0.026102, 2.115965, 9.325665], [0.076052, 1.828657, 10.834257], [9.606811, 3.369274, 7.351151], [9.798332, 3.338879, 8.876081], [-1.95336, 5.640091, 9.563333], [-2.092228, 5.768064, 11.085988], [-3.802121, 6.451871, 7.016216], [-3.856473, 6.681429, 8.530105], [-3.918554, 9.019923, 9.065047], [-4.069404, 9.0708, 10.595818], [4.248554, 0.097036, 7.096003], [4.023141, -0.030043, 8.607515], [3.910555, 2.17255, 9.556917], [3.753605, 2.053408, 11.0785], [2.075974, 3.451168, 7.205521], [1.99561, 3.349956, 8.734403], [2.024852, 5.583691, 9.608105], [2.099345, 5.551312, 11.139444], [0.093091, 6.71852, 7.333711], [0.057687, 6.734388, 8.869603], [0.0156, 9.025813, 9.56045], [-0.071767, 9.107586, 11.090234], [7.755499, 0.108978, 7.280592], [7.879354, -0.046239, 8.803397], [7.905793, 2.155252, 9.751241], [7.958505, 2.058629, 11.278992], [6.02452, 3.21882, 7.446365], [5.946239, 3.304119, 8.980801], [5.983639, 5.647494, 9.48751], [6.088064, 5.868574, 11.002626], [3.89902, 6.499984, 7.16676], [3.963577, 6.666936, 8.690774], [4.032624, 8.991507, 9.26265], [4.285669, 9.042121, 10.777583], [7.843329, 1.70262, 20.993002], [5.317871, 1.219496, 19.317958], [6.161381, 3.652988, 17.311226], [7.844275, 1.705824, 15.291009], [5.338442, 1.217393, 13.605964], [7.003186, 6.077902, 20.992878], [4.478936, 5.591211, 19.31943], [5.31418, 8.026381, 17.285933], [6.999751, 6.078199, 15.277602], [4.465931, 5.587382, 13.602829], [3.638776, 3.164684, 20.993984], [1.111203, 2.67487, 19.31807], [1.953457, 5.10858, 17.293747], [3.639074, 3.161016, 15.281069], [1.130805, 2.687765, 13.595852], [0.270097, 0.244968, 20.991488], [3.634495, 9.964027, 19.317224], [10.380309, 2.188446, 17.298922], [0.271865, 0.248111, 15.266705], [3.621656, 9.982812, 13.602433], [2.79217, 7.537948, 20.994679], [0.269273, 7.047734, 19.32206], [1.10605, 9.472696, 17.300461], [2.786265, 7.535198, 15.272423], [0.26182, 7.04016, 13.587315], [-0.568718, 4.616159, 20.995933], [8.685989, 4.132567, 19.319742], [-2.255523, 6.559931, 17.292109], [-0.569815, 4.619716, 15.274789], [8.679126, 4.127814, 13.607771], [-1.41902, 8.99103, 20.992807], [-3.938332, 8.507197, 19.315072], [2.7923, 0.727016, 17.293303], [-1.411394, 8.986622, 15.269897], [-3.937772, 8.494583, 13.592685]]}}, "notes_on_the_results": {"warnings": ["Whatever its alignment is said to be, the junction has next to no gap, by HSE06's or r²SCAN's edges or at the k-points of the strained stack. Electrons can then cross between the sheets, which the stack's coarse k-mesh counts badly, so the dipole, the barriers and the type of alignment are unreliable.", "In this cell GeH ripples by 0.7 Å from crest to trough, in r²SCAN+rVV10. The spacing is between the faces' mean heights, and the binding is against the sheets held in that shape. The cell compresses that sheet, which probably enlarges the ripple."]}, "run_times": ["HSE06 bands of a free sheet in our DFT code, on 12×12 k-points (5 atoms): 51 s on 16 vCPUs (AMD EPYC).", "HSE06 bands of a free sheet with spin–orbit coupling in our DFT code, on 12×12 k-points (5 atoms): 3,155 s on 16 vCPUs (Intel Xeon).", "r²SCAN bands of a free sheet with spin–orbit coupling in our DFT code, on 24×24 k-points (5 atoms): 75 s on 16 vCPUs (Intel Xeon).", "relaxation in r²SCAN+rVV10, in our DFT code (71 atoms): 82 s on 16 vCPUs (AMD EPYC).", "single point in r²SCAN+rVV10, in our DFT code (71 atoms): 33 s on 16 vCPUs (AMD EPYC).", "single point in r²SCAN+rVV10, in our DFT code, 2 runs (35 to 36 atoms): 16 to 64 s each on 8 vCPUs (AMD EPYC, Intel Xeon)."]}